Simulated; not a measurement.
{"formula": "AlP", "space_group": "F-43m", "property": "a dopant's or impurity's charge states, levels and formation energy", "of": {"defect": "interstitial Fe"}, "series": ["Guests between the atoms in AlP (F-43m)", "Fe between the atoms in different crystals"], "results": {"r²SCAN": {"method": {"name": "r²SCAN supercell at one k-point, searched from several starting structures in PBEsol, corrected for its size, and set against HSE06's band edges, with the energies of the states that are stable or nearly so from a larger supercell of 128 atoms", "program": "VASP 6.6.1 for the supercells and the alignment of the band edges, and our DFT code for the host's permittivities, gap in HSE06 and competing phases, with our own scripts for the search, the relaxations and the size correction", "known_error": "As it's run here, against 10 measured levels of interstitials (all in Si or Ge), this method was 0.08 eV off on average, or 7% of the gap (18% at worst), where guessing mid-gap is 27% off. Any that it didn't find in the gap (2) count as at its edge. That passed our mark. The tests of the method as it's run here weren't blind: the calculation, and our rules for which values count, were refined after results on those cases had been seen, though nothing was fitted to them. Formation energies were checked only for 8 interstitial 3d metals in Si, and were 0.43 eV (16%) from measured ones on average, and mostly too low.", "formation_energies": "They are VASP's, all raised by 0.01 eV, which is our DFT code's difference from it on single points at a charge of +1, each with its own elements. That is because VASP's PAW files here are lighter."}, "values": {"host_band_gap_in_HSE06_eV": 2.28, "stable_charges": [2, 1, 0], "transition_levels": [{"charges": "+2/+1", "above_valence_band_eV": 0.62, "below_conduction_band_eV": 1.67}, {"charges": "+1/0", "above_valence_band_eV": 1.69, "below_conduction_band_eV": 0.59}], "formation_energy_with_fermi_level_at_valence_band_top_eV": {"+3": 0.09, "+2": 0.07, "+1": 0.69, "0": 2.38, "-1": 4.99}, "formation_energy_with_fermi_level_in_mid_gap_eV": 1.83, "growth_for_these_energies": {"favours_the_defect": "most", "chemical_potentials_from_elements_at_0_K_eV": {"Fe": -0.06}, "in_equilibrium_with": ["solid Fe₃Al from our own calculations", "solid Fe₃P from the Materials Project"]}, "unpaired_electrons": {"+2": 4, "+1": 3, "0": 2}, "capture_of_a_carrier": {"charge_before": 2, "captures": "electron", "zero_phonon_line_eV": 1.67, "relaxation_energy_eV": 0.2, "mean_phonon_energy_meV": 45, "huang_rhys_factor": 4.4, "classical_barrier_to_nonradiative_capture_eV": 2.72, "emission_peak_if_radiative_eV": 1.47, "emission_width_at_300_K_eV": 0.27}}, "bader_charges": {"method": "Bader's partition of r²SCAN's density in our DFT code, on VASP's structures and spins, in units of e. They are usually much smaller than formal charges.", "by_the_cell's_charge": {"+2": {"guest": 0.71, "nearest_neighbours": [{"element": "Al", "count": 6, "mean_charge": 2.21, "in_the_perfect_crystal": 2.21}, {"element": "P", "count": 4, "mean_charge": -2.07, "in_the_perfect_crystal": -2.21}]}, "+1": {"guest": 0.49, "nearest_neighbours": [{"element": "Al", "count": 6, "mean_charge": 2.21, "in_the_perfect_crystal": 2.21}, {"element": "P", "count": 4, "mean_charge": -2.17, "in_the_perfect_crystal": -2.21}]}, "0": {"guest": 0.19, "nearest_neighbours": [{"element": "Al", "count": 6, "mean_charge": 2.22, "in_the_perfect_crystal": 2.21}, {"element": "P", "count": 4, "mean_charge": -2.26, "in_the_perfect_crystal": -2.21}]}}}, "second_code": {"method": "Our DFT code repeated the stable states in r²SCAN as single points on VASP's structures and spins, with its own PAW files and its own energies of the elements. It then searched each for a lower electronic state, with the spin free and the atoms held. The structures, the band edges, any change in a larger supercell and any hydrogen-like estimate are taken from the first calculation, so those aren't checked.", "levels_above_valence_band": {"(+2/+1)": {"VASP_eV": 0.62, "dft_eV": 0.62, "difference_as_percent_of_the_gap": 0.3}, "(+1/0)": {"VASP_eV": 1.69, "dft_eV": 1.7, "difference_as_percent_of_the_gap": 0.2}}, "formation_energy_from_the_elements_in_mid_gap": {"VASP_eV": 1.77, "dft_eV": 1.78, "difference_as_percent": 0.3}, "search_by_charge": {"+2": "It found no state more than 0.05 eV lower.", "+1": "It found no state more than 0.05 eV lower.", "0": "It found no state more than 0.05 eV lower."}}}, "HSE06": {"method": {"name": "HSE06 supercell at one k-point, with the atoms relaxed from where r²SCAN left them after a search in PBEsol, and corrected for its size, with r²SCAN's changes of energy in a larger supercell of 128 atoms", "program": "Our DFT code, after the semilocal runs in VASP 6.6.1, with our own scripts for the search, the relaxations and the size correction", "known_error": "As it's run here, against 9 measured levels of interstitials (all in Si or Ge), this method was 0.13 eV off on average, or 12% of the gap (28% at worst), where guessing mid-gap is 26% off. Any that it didn't find in the gap (2) count as at its edge. That missed our pass mark, since it lacked over a fifth of the levels. It gave no value for 1 more. The tests of the method as it's run here weren't blind: the calculation, and our rules for which values count, were refined after results on those cases had been seen, though nothing was fitted to them."}, "values": {"host_band_gap_eV": 2.28, "stable_charges": [2, 1, 0], "transition_levels": [{"charges": "+2/+1", "above_valence_band_eV": 0.66, "below_conduction_band_eV": 1.63}, {"charges": "+1/0", "above_valence_band_eV": 2.09, "below_conduction_band_eV": 0.2}], "capture_of_a_carrier": {"charge_before": 2, "captures": "electron", "zero_phonon_line_eV": 1.63, "relaxation_energy_eV": 0.21, "mean_phonon_energy_meV": 45, "huang_rhys_factor": 4.6, "classical_barrier_to_nonradiative_capture_eV": 2.43, "emission_peak_if_radiative_eV": 1.42, "emission_width_at_300_K_eV": 0.27}}}, "DD-RSH-CAM": {"method": {"name": "DD-RSH-CAM supercell at one k-point, with the atoms relaxed from where r²SCAN left them after a search in PBEsol, and corrected for its size, with r²SCAN's changes of energy in a larger supercell of 128 atoms", "program": "Our DFT code, after the semilocal runs in VASP 6.6.1, with our own scripts for the search, the relaxations and the size correction", "known_error": "As it's run here, against 9 measured levels of interstitials (all in Si or Ge), this method was 0.23 eV off on average, or 20% of the gap (54% at worst), and mostly too high, where guessing mid-gap is 26% off. Any that it didn't find in the gap (2) count as at its edge. That missed our pass mark, since it lacked over a fifth of the levels. It gave no value for 1 more. The tests of the method as it's run here weren't blind: the calculation, and our rules for which values count, were refined after results on those cases had been seen, though nothing was fitted to them."}, "values": {"host_band_gap_eV": 2.49, "stable_charges": [2, 1, 0], "further_charges_may_be_stable": true, "transition_levels": [{"charges": "+2/+1", "above_valence_band_eV": 1.46, "below_conduction_band_eV": 1.03}, {"charges": "+1/0", "above_valence_band_eV": null, "below_conduction_band_eV": null}], "capture_of_a_carrier": {"charge_before": 1, "captures": "hole", "zero_phonon_line_eV": 1.46, "relaxation_energy_eV": 0.25, "mean_phonon_energy_meV": 43, "huang_rhys_factor": 5.8, "classical_barrier_to_nonradiative_capture_eV": 1.47, "emission_peak_if_radiative_eV": 1.21, "emission_width_at_300_K_eV": 0.3}}}}, "agreement": "The functionals r²SCAN, HSE06 and DD-RSH-CAM agree that this defect can turn positive (a donor level), and that it is stable at a charge of +2, +1 and 0. A level counts here however deep it is, and needn't dope the crystal. Further charges may be stable in DD-RSH-CAM. Of the levels that can be compared, (+2/+1) differs most: r²SCAN, HSE06 and DD-RSH-CAM put it 27%, 29% and 59% of the way up their gaps, and differ by 32% of the gap. Levels that aren't settled in DD-RSH-CAM are left out of this comparison, and may differ more. These results aren't independent: the hybrids start from r²SCAN's structures and spins, or from each other's, and try no other charge, and r²SCAN takes HSE06's band edges.", "formation_energy_from_the_elements_in_mid_gap": {"about": "The guest comes from its element at 0 K, and any atom that it replaces returns to its own, so no compound limits their chemical potentials. The Fermi level is in the middle of HSE06's gap, and each method has its own lowest charge there. The elements have r²SCAN's structures and magnetic orders in each method, but for weak moments and moves worth under 0.05 eV, and any change that r²SCAN found in a larger supercell is added in each. Unless it's noted otherwise, the r²SCAN and rev-vdW-DF2 values are VASP's, shifted by our DFT code's difference from it on single points in r²SCAN. The HSE06 value comes from the same code and supercells as its levels, with no dispersion forces. The rev-vdW-DF2 value comes from single points in VASP on r²SCAN's structures and spins, at each charge within 0.5 eV of the lowest in r²SCAN. HSE06's and rev-vdW-DF2's formation energies haven't been checked against measurements. HSE06's value rests on elemental Fe, and a hybrid is poorly suited to a magnetic metal.", "r²SCAN": {"program": "VASP, shifted towards our DFT code", "charge": 1, "energy_eV": 1.78}, "HSE06": {"program": "our DFT code", "charge": 1, "energy_eV": 1.35, "by_charge_with_fermi_level_at_valence_band_top_eV": {"+2": -0.45, "+1": 0.21, "0": 2.29}}, "rev-vdW-DF2": {"program": "VASP, shifted towards our DFT code", "charge": 1, "energy_eV": 1.97}, "agreement": {"on_the_sign": "they agree", "spread_eV": 0.62, "spread_as_percent_of_the_mean_size": 36}}, "explaining_quantities": {"about": "These are for the first supercell, and the charges that came out stable, except those whose energy is only an estimate. Each functional relaxes from the last one's structure, and stops once it's predicted to gain under 8 meV more (16 in r²SCAN, after its first step), so distances may be a few hundredths of an Å off its own minimum, or still the last one's. One k-point can split bonds that should be equal, by as much as 6% for a soft centre in a narrow gap, and so a splitting of that size doesn't show a real distortion. A guest's move off its site may be false too. Orbitals are Kohn–Sham ones at the supercell's one k-point, which misses the band edges, and count from that functional's own valence-band top with no correction for the cell's charge, so they aren't transition levels. The nearest atoms needn't all be bonded.", "host_band_edges_on_r²SCAN's_structure_with_the_mean_potentials_aligned": {"r²SCAN": {"valence_band_top_eV": 0.0, "conduction_band_bottom_eV": 1.93}, "HSE06": {"valence_band_top_eV": -0.3, "conduction_band_bottom_eV": 1.98}}, "host_static_permittivity_in_r²SCAN_principal_values": [9.5, 9.5, 9.5], "r²SCAN": {"moments_and_shares": "within VASP's atomic spheres", "by_charge": {"+2": {"nearest_atoms_Å": {"P": [2.36, 2.36, 2.37, 2.37], "Al": [2.81, 2.84, 2.84, 2.85, 2.86, 2.87]}, "largest_move_of_a_host_atom_Å": 0.12, "the_cell's_moment_μB": 4, "moment_on_the_guest_μB": 3.07, "highest_filled_orbital": {"eV": 0.29, "percent_on_the_guest": 79}, "lowest_empty_orbital": {"eV": 0.87, "percent_on_the_guest": 80}}, "+1": {"nearest_atoms_Å": {"P": [2.33, 2.34, 2.44, 2.45], "Al": [2.77, 2.8, 2.8, 2.82, 2.82, 2.82]}, "largest_move_of_a_host_atom_Å": 0.11, "the_cell's_moment_μB": 3, "moment_on_the_guest_μB": 2.65, "highest_filled_orbital": {"eV": 0.74, "percent_on_the_guest": 79}, "lowest_empty_orbital": {"eV": 1.8, "percent_on_the_guest": 80}}, "0": {"no_atom_moved_in_this_functional": true, "nearest_atoms_Å": {"P": [2.35, 2.36, 2.43, 2.43], "Al": [2.67, 2.72, 2.74, 2.75, 2.77, 2.85]}, "largest_move_of_a_host_atom_Å": 0.09, "the_cell's_moment_μB": 2, "moment_on_the_guest_μB": 1.99, "highest_filled_orbital": {"eV": 1.29, "percent_on_the_guest": 84}, "lowest_empty_orbital": {"eV": 2.23, "percent_on_the_guest": 67}}}}, "HSE06": {"moments_and_shares": "Hirshfeld's and Voronoi's, in our DFT code", "by_charge": {"+2": {"nearest_atoms_Å": {"P": [2.38, 2.38, 2.39, 2.4], "Al": [2.82, 2.84, 2.85, 2.86, 2.86, 2.87]}, "largest_move_of_a_host_atom_Å": 0.12, "the_cell's_moment_μB": 4, "moment_on_the_guest_μB": 3.26, "highest_filled_orbital": {"eV": -0.2, "percent_on_the_guest": 1}, "lowest_empty_orbital": {"eV": 1.76, "percent_on_the_guest": 49}}, "+1": {"nearest_atoms_Å": {"P": [2.35, 2.36, 2.45, 2.45], "Al": [2.78, 2.8, 2.81, 2.82, 2.82, 2.82]}, "largest_move_of_a_host_atom_Å": 0.11, "the_cell's_moment_μB": 3, "moment_on_the_guest_μB": 2.7, "highest_filled_orbital": {"eV": 0.5, "percent_on_the_guest": 50}, "lowest_empty_orbital": {"eV": 2.61, "percent_on_the_guest": 18}}, "0": {"nearest_atoms_Å": {"P": [2.37, 2.38, 2.45, 2.46], "Al": [2.66, 2.72, 2.74, 2.75, 2.77, 2.86]}, "largest_move_of_a_host_atom_Å": 0.12, "the_cell's_moment_μB": 2, "moment_on_the_guest_μB": 2.19, "highest_filled_orbital": {"eV": 1.39, "percent_on_the_guest": 49}, "lowest_empty_orbital": {"eV": 2.82, "percent_on_the_guest": 11}}}}, "DD-RSH-CAM": {"moments_and_shares": "Hirshfeld's and Voronoi's, in our DFT code", "by_charge": {"+2": {"nearest_atoms_Å": {"P": [2.4, 2.4, 2.41, 2.42], "Al": [2.84, 2.86, 2.86, 2.88, 2.88, 2.88]}, "largest_move_of_a_host_atom_Å": 0.13, "the_cell's_moment_μB": 4, "moment_on_the_guest_μB": 3.56, "highest_filled_orbital": {"eV": -0.22, "percent_on_the_guest": 1}, "lowest_empty_orbital": {"eV": 2.55, "percent_on_the_guest": 23}}, "+1": {"nearest_atoms_Å": {"P": [2.36, 2.37, 2.46, 2.47], "Al": [2.79, 2.8, 2.81, 2.82, 2.82, 2.83]}, "largest_move_of_a_host_atom_Å": 0.12, "the_cell's_moment_μB": 3, "moment_on_the_guest_μB": 2.96, "highest_filled_orbital": {"eV": 0.69, "percent_on_the_guest": 51}, "lowest_empty_orbital": {"eV": 2.96, "percent_on_the_guest": 6}}}}}, "structure": {"host": {"relaxed_in": "r²SCAN", "relaxed_by": "our DFT code", "cell": {"a": 5.478}, "sites": [["Al", "4a", 0, 0, 0], ["P", "4c", 0.25, 0.25, 0.25]], "starting_structure": "a measured one from the Crystallography Open Database"}, "defect_in_r²SCAN": {"supercell_vectors_Å": [[-8.218, 0.0, 8.218], [0.0, 8.218, 8.218], [-8.218, 8.218, 0.0]], "the_16_nearest_atoms_from_the_guest_by_charge_Å": {"+2": [["P", -1.37, 1.34, 1.39], ["P", -1.35, -1.39, -1.36], ["P", 1.36, -1.38, 1.36], ["P", 1.4, 1.34, -1.37], ["Al", 0.01, 2.81, 0.0], ["Al", -2.84, 0.0, 0.0], ["Al", 0.0, 0.0, -2.84], ["Al", 0.01, -0.01, 2.85], ["Al", 2.86, -0.01, 0.0], ["Al", 0.01, -2.87, 0.0], ["P", -1.38, 4.1, -1.38], ["P", 1.39, 4.1, 1.38], ["P", -4.11, -1.4, 1.38], ["P", -4.12, 1.38, -1.39], ["P", -1.38, 1.38, -4.12], ["P", 1.39, -1.4, -4.12]], "+1": [["P", -1.35, -1.35, -1.33], ["P", 1.36, -1.33, 1.36], ["P", -1.39, 1.42, 1.41], ["P", 1.42, 1.43, -1.38], ["Al", 0.05, 0.05, -2.77], ["Al", 0.02, 2.8, 0.01], ["Al", -2.8, 0.04, 0.05], ["Al", -0.02, 0.05, 2.82], ["Al", 0.01, -2.82, 0.01], ["Al", 2.82, 0.05, -0.01], ["P", 1.39, -1.35, -4.09], ["P", -1.36, 1.4, -4.09], ["P", 1.39, -4.1, -1.37], ["P", -1.37, -4.1, 1.4], ["P", -4.11, -1.35, 1.4], ["P", -4.11, 1.41, -1.36]], "0": [["P", 1.35, -1.39, 1.33], ["P", -1.33, -1.41, -1.35], ["P", 1.43, 1.37, -1.41], ["P", -1.41, 1.39, 1.42], ["Al", 0.01, 2.67, 0.01], ["Al", -2.72, -0.01, 0.04], ["Al", 0.05, -0.02, -2.74], ["Al", -0.02, -0.01, 2.75], ["Al", 2.77, -0.01, -0.04], ["Al", 0.01, -2.85, -0.01], ["P", -1.35, 4.06, -1.36], ["P", 1.38, 4.06, 1.36], ["P", -4.09, 1.33, -1.36], ["P", -1.35, 1.33, -4.1], ["P", 1.38, 1.33, 4.1], ["P", -4.08, -1.41, 1.37]]}}}, "notes": {"on all the methods": ["Charges from +4 to −2 were calculated, in a supercell of 54 atoms whose images lie 11.6 Å apart. There, at one mean-value k-point, away from Γ, VASP relaxed 89 defect structures with PBEsol, and then, with r²SCAN, the best at each charge that the defect held. A relaxation stops, often at its first step in the second functional, once it is predicted to gain under 4 meV more in the first or 8 meV in the second (16 after its first step), and that gain is counted. One that runs out of steps may have up to 50 meV left. The size correction (after Kumagai and Oba) uses a static permittivity of 9.5. Of the structures in PBEsol, 40 began from random places, at charges of +2, +1, 0 and −1. Where PBEsol left other forms near the best there, the lowest few were relaxed in r²SCAN too. That stage, with its finds carried to nearby charges, lowered the first supercell's own state by 0.61 eV at +2 and 0.24 eV at +1. Since the first supercell's size can decide between close structures, two more of them, at a charge of 0, were relaxed in r²SCAN in a larger one too. No clearly lower state came of that. Afterwards the best structure was relaxed again in r²SCAN with another net moment: 3 μB at +3, 5 μB at +3 and 2 μB at −2. Such starting structures were picked by the spins that a hybrid or a second code had found in a first pass, by close d orbitals, or by the next charge's new spin. That gave a lower state, in the first supercell by 1.31 eV at +3 (from 1 to 5 μB). With 3 μB at +3 and 2 μB at −2 it came to no usable end.", "Only its likeliest places and some random ones were calculated, so a lower one may have been missed.", "A guest that takes a host atom's site, and leaves that atom between the others, can count as this defect too, but the search often misses such forms. The values aren't compared with those of the two as separate defects, which may cost less.", "Only the nearest neighbours are listed, so longer bonds may be left out.", "Every value leaves out spin–orbit coupling, which in r²SCAN narrows the host's gap by 0.02 eV (1%).", "The host was relaxed with its symmetry kept. On a coarser k-mesh that both codes took, VASP's gap with the supercell's PAW files differs from our DFT code's in HSE06 by +0.004 eV (+0.2%), and in DD-RSH-CAM by +0.014 eV (+0.6%).", "DD-RSH-CAM's share of exact exchange comes from the electronic permittivity in r²SCAN, and wasn't made self-consistent. Fitted to the screening in the random-phase approximation on r²SCAN's bands, its inverse range is 1.23 Å⁻¹.", "The search can still miss a lower structure. In 91 settled defects of a random sample, twelve further random starting structures at each charge that they held lowered the least energy at some Fermi level by over 0.1 eV in 11, in r²SCAN's first supercell. The median of those falls was 0.4 eV (17% of the gap), and the largest 1.9 eV. Counting unstable charges too, 27 of 424 states fell by over 0.1 eV. This record's values include no such further random structures.", "At a charge of +1, the stage with random starts replaced the search's earlier state, for a gain of under 0.5 eV. That earlier state didn't go on to any larger supercell or hybrid, where it could be the lower. ", "To scale any error here, 0.1 eV is 4.4% of this crystal's gap in HSE06. The tests and other runs of ours that the methods' notes cite mostly used earlier builds of the programs."], "on r²SCAN": ["Aligned by the mean electrostatic potential, HSE06's valence-band top lies 0.30 eV below r²SCAN's, and its conduction-band bottom 0.05 eV above r²SCAN's, whose gap is 1.93 eV with the supercell's settings. Unless it is said below, a deep level stays put while those edges move, so its depth changes by that edge's shift.", "With r²SCAN, VASP also relaxed the states that are stable or nearly so in a larger supercell, of 128 atoms whose images lie 15.5 Å apart, and corrected them likewise. That changed their energies by −0.18 eV at +3, 0.00 eV at +2, +0.03 eV at +1 and +0.05 eV at 0. The results include those changes, while the structures and the relaxation that follows a capture are the first cell's. Any other charge takes the change of the nearest one that was repeated. Counting from the valence-band top, the first cell alone gave (+2/+1) at 0.59 eV; (+1/0) at 1.68 eV.", "No negative state was found to be stable in the gap (though the crossing (0/−1) lies only 0.32 eV inside the conduction band).", "At a charge of +2, with four unpaired electrons and 87% of the atoms' spin on one Fe, it has 4 P at 2.37 Å and 6 Al at 2.81 to 2.87 Å. At a charge of +1, with three unpaired electrons and 92% of the atoms' spin on one Fe, it has 4 P at 2.33 to 2.45 Å and 6 Al at 2.77 to 2.82 Å. At a charge of 0, with two unpaired electrons and 96% of the atoms' spin on one Fe, it has 4 P at 2.35 to 2.43 Å and 6 Al at 2.67 to 2.85 Å.", "From its element at 0 K, whatever else that would form, it costs 0.06 eV less.", "At a charge of +2 the defect can capture an electron from the conduction-band bottom, which frees 1.67 eV. The atoms then move, by 1.1 amu^½ Å in mass-weighted distance, and give 0.20 eV to phonons, so the emission peaks at 1.47 eV. Of that relaxation, 0.05 eV is the correction for the cell's size, mostly for the ions' polarisation beyond it. The motion and its forces are only those within the cell. By the forces that set off that motion, the phonons' mean energy is 45 meV, and so the Huang–Rhys factor is 4.4. That makes the band 0.22 eV wide at half its height in the cold, and 0.27 eV at 300 K. The two states' parabolas cross 2.7 eV up, which is the classical barrier to capture without light. Any error in HSE06's gap passes into these energies. Stiff modes rule the phonons' mean energy, so the Huang–Rhys factor is a lower bound. This isn't the light of a transition within Fe's own d or f shells, which wasn't calculated. In our tests of an earlier version of this method in GaN, emission peaks were 0.15 to 0.9 eV too low, or 4 to 26% of its gap.", "Where Fe has a partly filled d or f shell, its levels are less sure, since r²SCAN misplaces such a shell.", "With the Fermi level at the valence-band top, the formation energy is 7.98 eV at a charge of −2. By these runs that charge is never stable, and in a larger cell the defect may not keep it.", "The size correction reaches 2.0 eV in the first supercell, so the energy at a charge of +3 is less sure.", "The chemical potentials rest on energies at 0 K in r²SCAN, by our DFT code, of the elements, the host and any competing phases, each relaxed within its symmetry and searched for lower magnetic states in small cells. Those phases were picked from lists of known and predicted crystals by earlier calculations and learned potentials' estimates, so one may have been missed. Unmeasured cells that seem to be only the host with a little of the guest weren't counted."], "on HSE06": ["Our DFT code then relaxed the perfect cell and seven of the defect's structures in HSE06, on the same lattice. The perfect cell's atoms hardly moved. The valence-band top is the perfect cell's highest level, moved by HSE06's step from its k-point to the true top, and the gap of 2.3 eV is HSE06's by our DFT code.", "At each structure's end our DFT code searched for a lower electronic state, with the net spin free. The atoms were held in that search, so it can miss a state that is lower only once they have moved. At a charge of −2 the state that counts is that search's, with opposed moments and no net spin, and lies 0.52 eV below the state with no net spin from which the search began, which is part of its gain on relaxing.", "With r²SCAN, VASP also relaxed the states that are stable or nearly so in a larger supercell, of 128 atoms whose images lie 15.5 Å apart, and corrected them likewise. That changed their energies by −0.18 eV at +3, 0.00 eV at +2, +0.03 eV at +1 and +0.05 eV at 0. HSE06 wasn't run in that cell, and its energies at those charges are given the same changes. Any other charge takes the change of the nearest one that was repeated.", "As the Fermi level rises through the gap, the defect's charge goes from +2 to +1, then 0. (+2/+1) lies 0.66 eV above the valence-band top and 1.63 eV below the conduction-band bottom. (+1/0) lies 2.09 eV above the valence-band top and 0.20 eV below the conduction-band bottom. No negative state was found to be stable in the gap (though the crossing (0/−1) lies only 0.44 eV inside the conduction band).", "Counting from the valence-band top, the study from r²SCAN's energies, in the same gap, has (+2/+1) at 0.62 eV; (+1/0) at 1.69 eV.", "At a charge of +2, with four unpaired electrons and 81% of the atoms' spin on one Fe, it has 4 P at 2.39 Å and 6 Al at 2.82 to 2.87 Å. At a charge of +1, with three unpaired electrons and 90% of the atoms' spin on one Fe, it has 4 P at 2.35 to 2.45 Å and 6 Al at 2.78 to 2.82 Å. At a charge of 0, with two unpaired electrons and 87% of the atoms' spin on one Fe, it has 4 P at 2.37 to 2.46 Å and 6 Al at 2.66 to 2.86 Å.", "The defect's own relaxation in HSE06 gained 0.01 eV at +3, 0.02 eV at +2, 0.01 eV at +1, 0.01 eV at 0, 0.04 eV at −1 and 0.53 eV at −2.", "At a charge of +2 the defect can capture an electron from the conduction-band bottom, which frees 1.63 eV. The atoms then move, by 1.1 amu^½ Å in mass-weighted distance, and give 0.21 eV to phonons, so the emission peaks at 1.42 eV. Of that relaxation, 0.05 eV is the correction for the cell's size, mostly for the ions' polarisation beyond it. The motion and its forces are only those within the cell. By the forces that set off that motion, the phonons' mean energy is 45 meV, and so the Huang–Rhys factor is 4.6. That makes the band 0.23 eV wide at half its height in the cold, and 0.27 eV at 300 K. The two states' parabolas cross 2.4 eV up, which is the classical barrier to capture without light. Any error in HSE06's gap passes into these energies. Stiff modes rule the phonons' mean energy, so the Huang–Rhys factor is a lower bound. This isn't the light of a transition within Fe's own d or f shells, which wasn't calculated. This hybrid's light, as it's calculated here, wasn't checked against measurement.", "Where Fe has a partly filled d or f shell, its levels are less sure, since its starting structures and spins come from semilocal functionals, and a hybrid too can misplace such a shell."], "on DD-RSH-CAM": ["Our DFT code then relaxed the perfect cell and seven of the defect's structures in DD-RSH-CAM, on the same lattice. The perfect cell's atoms hardly moved. The valence-band top is the perfect cell's highest level, moved by DD-RSH-CAM's step from its k-point to the true top, and the gap of 2.5 eV is DD-RSH-CAM's by our DFT code. DD-RSH-CAM's share of exact exchange falls from 100% at short range to 14% at long range, which is the inverse of the crystal's electronic permittivity, and is half way between at 0.4 Å.", "At each structure's end our DFT code searched for a lower electronic state, with the net spin free. The atoms were held in that search, so it can miss a state that is lower only once they have moved. At a charge of −2 the state that counts is that search's, with opposed moments and no net spin, and lies 2.49 eV below the state with no net spin from which the search began, which is part of its gain on relaxing.", "With r²SCAN, VASP also relaxed the states that are stable or nearly so in a larger supercell, of 128 atoms whose images lie 15.5 Å apart, and corrected them likewise. That changed their energies by −0.18 eV at +3, 0.00 eV at +2, +0.03 eV at +1 and +0.05 eV at 0. DD-RSH-CAM wasn't run in that cell, and its energies at those charges are given the same changes. Any other charge takes the change of the nearest one that was repeated.", "As the Fermi level rises through the gap, the defect's charge goes from +2 to +1, then 0. (+2/+1) lies 1.46 eV above the valence-band top and 1.03 eV below the conduction-band bottom. (+1/0) isn't settled: at a charge of 0, a further electron may well be held like the one before it, but this method can't show by how much. It isn't known whether the defect can turn negative.", "Counting from the valence-band top, the study from r²SCAN's energies, in HSE06's gap of 2.3 eV, has (+2/+1) at 0.62 eV; (+1/0) at 1.69 eV. That puts (+2/+1) 1.67 eV and (+1/0) 0.59 eV below HSE06's conduction-band bottom.", "At a charge of +2, with four unpaired electrons and 89% of the atoms' spin on one Fe, it has 4 P at 2.41 Å and 6 Al at 2.84 to 2.88 Å. At a charge of +1, with three unpaired electrons and 94% of the atoms' spin on one Fe, it has 4 P at 2.36 to 2.47 Å and 6 Al at 2.79 to 2.83 Å.", "The defect's own relaxation in DD-RSH-CAM gained 0.03 eV at +3, 0.06 eV at +2, 0.02 eV at +1, 0.13 eV at 0, 0.17 eV at −1 and 2.57 eV at −2.", "At a charge of +1 the defect can capture a hole from the valence-band top, which frees 1.46 eV. The atoms then move, by 1.2 amu^½ Å in mass-weighted distance, and give 0.25 eV to phonons, so the emission peaks at 1.21 eV. Of that relaxation, 0.07 eV is the correction for the cell's size, mostly for the ions' polarisation beyond it. The motion and its forces are only those within the cell. By the forces that set off that motion, the phonons' mean energy is 43 meV, and so the Huang–Rhys factor is 5.8. That makes the band 0.24 eV wide at half its height in the cold, and 0.30 eV at 300 K. The two states' parabolas cross 1.5 eV up, which is the classical barrier to capture without light. Any error in DD-RSH-CAM's gap passes into these energies. Stiff modes rule the phonons' mean energy, so the Huang–Rhys factor is a lower bound. This isn't the light of a transition within Fe's own d or f shells, which wasn't calculated. This hybrid's light, as it's calculated here, wasn't checked against measurement.", "Where Fe has a partly filled d or f shell, its levels are less sure, since its starting structures and spins come from semilocal functionals, and a hybrid too can misplace such a shell.", "These further numbers aren't settled. By DD-RSH-CAM's own states, at +3, +2, +1, 0, −1 and −2, (+1/0) lies 0.00 eV inside the conduction band. The energy of so spread an electron depends on the cell. At its one k-point, the perfect crystal's lowest empty level lies 0.61 eV above the conduction-band bottom, and the electron gains up to 0.24 eV by exchange with itself."]}, "run_times": ["HSE06 single point, with a search for lower states, in our DFT code, 2 runs (54 to 55 atoms): 108 to 832 s each on 8 vCPUs (AMD EPYC, Intel Xeon).", "HSE06 relaxation, with a search for lower states, in our DFT code, 9 runs (54 to 55 atoms): 38 to 1,656 s each on 8 vCPUs (AMD EPYC, Intel Xeon).", "HSE06 band edges of the host in our DFT code (2 atoms): 19 s on 16 vCPUs (Intel Xeon).", "DD-RSH-CAM single point, with a search for lower states, in our DFT code, 2 runs (54 to 55 atoms): 143 to 2,740 s each on 8 vCPUs (AMD EPYC, Intel Xeon).", "DD-RSH-CAM relaxation, with a search for lower states, in our DFT code, 9 runs (54 to 55 atoms): 225 to 7,976 s each on 8 vCPUs (AMD EPYC, Intel Xeon).", "DD-RSH-CAM band edges of the host in our DFT code (2 atoms): 33 s on 16 vCPUs (Intel Xeon).", "HSE06 single point of a reference in our DFT code (1 atoms): 43 s on 8 vCPUs (AMD EPYC).", "r²SCAN single point, with a search for lower states, in our DFT code, 4 runs (54 to 55 atoms): 83 to 202 s each on 8 vCPUs (Intel Xeon).", "r²SCAN single point of a reference in our DFT code (1 atoms): 4 s on 8 vCPUs (AMD EPYC)."]}